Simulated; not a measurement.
{"formula": "CaLaAl3O7", "space_group": "Cmm2", "property": "infrared spectrum", "method": {"name": "r²SCAN, from the harmonic vibrations at Γ and the Born charges", "program": "dft", "known_error": "In our tests of r²SCAN on 200 measured infrared and Raman lines of 41 crystals, half of the frequencies were within 1.6% and nine in ten within 7%, soft ones worst, but no intensity was compared with a measurement."}, "notes": ["By symmetry, the optical modes are 13A2, seen in Raman spectra alone; and 20A1 + 18B1 + 18B2, seen in both Raman and infrared spectra.", "Only a few kinds of bond are examined in naming a mode's motion, so it may also stretch others.", "The lines are at their harmonic, transverse frequencies. Stability away from Γ wasn't calculated. Intensities are areas, averaged over directions and for a mole of the formula as it's written. A relative one has the largest as 100, and is null where symmetry forbids the line. Brackets give the direction of the field that is absorbed. Only the main shares of the kinetic energy are given.", "The remaining notes are on the crystal's structure and ground state.", "The gap in r²SCAN is typically 20 to 30% too narrow, by our tests."], "values": {"infrared_active_lines": 56, "strongest_line_cm-1": 777, "its_intensity_km_per_mol": 1193, "total_intensity_km_per_mol": 8051, "highest_polar_longitudinal_frequency_cm-1": 947, "lines": [{"frequency_cm-1": 68, "symmetry": "A2", "relative_intensity": null, "raman_active": true, "kinetic_energy": "Ca 64%, O 33%"}, {"frequency_cm-1": 75, "symmetry": "A2", "relative_intensity": null, "raman_active": true, "kinetic_energy": "La 87%"}, {"frequency_cm-1": 82, "symmetry": "B2 (∥ b)", "relative_intensity": 0, "raman_active": true, "kinetic_energy": "La 59%, O 32%"}, {"frequency_cm-1": 87, "symmetry": "B1 (∥ a)", "relative_intensity": 0, "raman_active": true, "kinetic_energy": "O 64%, Ca 23%"}, {"frequency_cm-1": 119, "symmetry": "B2 (∥ b)", "relative_intensity": 23, "raman_active": true, "kinetic_energy": "O 35%, La 31%, Ca 20%"}, {"frequency_cm-1": 133, "symmetry": "B1 (∥ a)", "relative_intensity": 10, "raman_active": true, "kinetic_energy": "La 52%, O 27%, Al 18%"}, {"frequency_cm-1": 135, "symmetry": "A1 (∥ c)", "relative_intensity": 1, "raman_active": true, "kinetic_energy": "La 59%, Ca 31%"}, {"frequency_cm-1": 166, "symmetry": "B1 (∥ a)", "relative_intensity": 21, "raman_active": true, "kinetic_energy": "Ca 48%, O 32%, Al 19%"}, {"frequency_cm-1": 166, "symmetry": "A1 (∥ c)", "relative_intensity": 1, "raman_active": true, "kinetic_energy": "La 57%, O 19%, Ca 15%"}, {"frequency_cm-1": 169, "symmetry": "B2 (∥ b)", "relative_intensity": 1, "raman_active": true, "kinetic_energy": "Ca 55%, O 19%, La 18%"}, {"frequency_cm-1": 180, "symmetry": "B2 (∥ b)", "relative_intensity": 0, "raman_active": true, "kinetic_energy": "La 32%, Al 31%, O 31%"}, {"frequency_cm-1": 190, "symmetry": "B1 (∥ a)", "relative_intensity": 0, "raman_active": true, "kinetic_energy": "O 35%, Ca 33%, Al 29%"}, {"frequency_cm-1": 195, "symmetry": "A2", "relative_intensity": null, "raman_active": true, "kinetic_energy": "O 60%, Al 27%"}, {"frequency_cm-1": 204, "symmetry": "A1 (∥ c)", "relative_intensity": 14, "raman_active": true, "kinetic_energy": "O 49%, Ca 25%, La 16%"}, {"frequency_cm-1": 210, "symmetry": "B1 (∥ a)", "relative_intensity": 3, "raman_active": true, "kinetic_energy": "O 49%, Ca 37%"}, {"frequency_cm-1": 212, "symmetry": "B2 (∥ b)", "relative_intensity": 10, "raman_active": true, "kinetic_energy": "O 66%, Al 23%"}, {"frequency_cm-1": 215, "symmetry": "A2", "relative_intensity": null, "raman_active": true, "kinetic_energy": "O 62%"}, {"frequency_cm-1": 220, "symmetry": "A1 (∥ c)", "relative_intensity": 13, "raman_active": true, "kinetic_energy": "O 54%, Al 20%"}, {"frequency_cm-1": 220, "symmetry": "A2", "relative_intensity": null, "raman_active": true, "kinetic_energy": "O 73%, Al 24%"}, {"frequency_cm-1": 224, "symmetry": "B2 (∥ b)", "relative_intensity": 18, "raman_active": true, "kinetic_energy": "O 72%, Al 15%"}, {"frequency_cm-1": 238, "symmetry": "A1 (∥ c)", "relative_intensity": 1, "raman_active": true, "kinetic_energy": "Ca 62%, O 23%"}, {"frequency_cm-1": 250, "symmetry": "B1 (∥ a)", "relative_intensity": 5, "raman_active": true, "kinetic_energy": "O 67%, Ca 25%"}, {"frequency_cm-1": 255, "symmetry": "A2", "relative_intensity": null, "raman_active": true, "kinetic_energy": "O 85%"}, {"frequency_cm-1": 264, "symmetry": "B1 (∥ a)", "relative_intensity": 9, "raman_active": true, "kinetic_energy": "O 84%"}, {"frequency_cm-1": 268, "symmetry": "A1 (∥ c)", "relative_intensity": 0, "raman_active": true, "kinetic_energy": "O 64%, Al 27%"}, {"frequency_cm-1": 278, "symmetry": "B2 (∥ b)", "relative_intensity": 9, "raman_active": true, "kinetic_energy": "O 87%"}, {"frequency_cm-1": 285, "symmetry": "A1 (∥ c)", "relative_intensity": 0, "raman_active": true, "kinetic_energy": "O 86%"}, {"frequency_cm-1": 287, "symmetry": "B1 (∥ a)", "relative_intensity": 3, "raman_active": true, "kinetic_energy": "O 63%, Al 30%"}, {"frequency_cm-1": 298, "symmetry": "A2", "relative_intensity": null, "raman_active": true, "kinetic_energy": "O 78%, Al 22%"}, {"frequency_cm-1": 305, "symmetry": "B2 (∥ b)", "relative_intensity": 5, "raman_active": true, "kinetic_energy": "O 72%, Al 25%"}, {"frequency_cm-1": 305, "symmetry": "A1 (∥ c)", "relative_intensity": 20, "raman_active": true, "kinetic_energy": "O 52%, Al 28%, Ca 19%"}, {"frequency_cm-1": 332, "symmetry": "A1 (∥ c)", "relative_intensity": 0, "raman_active": true, "kinetic_energy": "O 65%, Al 28%"}, {"frequency_cm-1": 332, "symmetry": "B1 (∥ a)", "relative_intensity": 3, "raman_active": true, "kinetic_energy": "O 60%, Al 38%"}, {"frequency_cm-1": 347, "symmetry": "B2 (∥ b)", "relative_intensity": 11, "raman_active": true, "kinetic_energy": "O 64%, Al 36%"}, {"frequency_cm-1": 355, "symmetry": "A1 (∥ c)", "relative_intensity": 4, "raman_active": true, "kinetic_energy": "O 68%, Al 23%"}, {"frequency_cm-1": 371, "symmetry": "B1 (∥ a)", "relative_intensity": 55, "raman_active": true, "kinetic_energy": "O 70%, Al 30%"}, {"frequency_cm-1": 384, "symmetry": "B2 (∥ b)", "relative_intensity": 38, "raman_active": true, "kinetic_energy": "O 69%, Al 30%"}, {"frequency_cm-1": 386, "symmetry": "A2", "relative_intensity": null, "raman_active": true, "kinetic_energy": "O 60%, Al 38%"}, {"frequency_cm-1": 395, "symmetry": "A2", "relative_intensity": null, "raman_active": true, "kinetic_energy": "O 66%, Al 31%"}, {"frequency_cm-1": 414, "symmetry": "B1 (∥ a)", "relative_intensity": 0, "raman_active": true, "kinetic_energy": "O 57%, Al 41%"}, {"frequency_cm-1": 424, "symmetry": "A1 (∥ c)", "relative_intensity": 1, "raman_active": true, "kinetic_energy": "O 81%, Al 16%"}, {"frequency_cm-1": 430, "symmetry": "B2 (∥ b)", "relative_intensity": 2, "raman_active": true, "kinetic_energy": "O 59%, Al 39%"}, {"frequency_cm-1": 477, "symmetry": "A1 (∥ c)", "relative_intensity": 0, "raman_active": true, "kinetic_energy": "O 86%"}, {"frequency_cm-1": 491, "symmetry": "B2 (∥ b)", "relative_intensity": 5, "raman_active": true, "kinetic_energy": "O 89%"}, {"frequency_cm-1": 505, "symmetry": "B1 (∥ a)", "relative_intensity": 0, "raman_active": true, "kinetic_energy": "O 87%"}, {"frequency_cm-1": 560, "symmetry": "A2", "relative_intensity": null, "raman_active": true, "kinetic_energy": "O 80%, Al 20%", "motion": "stretches Al–O"}, {"frequency_cm-1": 584, "symmetry": "A1 (∥ c)", "relative_intensity": 9, "raman_active": true, "kinetic_energy": "Al 53%, O 47%"}, {"frequency_cm-1": 599, "symmetry": "B1 (∥ a)", "relative_intensity": 4, "raman_active": true, "kinetic_energy": "O 70%, Al 29%", "motion": "stretches Al–O"}, {"frequency_cm-1": 604, "symmetry": "A1 (∥ c)", "relative_intensity": 0, "raman_active": true, "kinetic_energy": "O 83%, Al 17%"}, {"frequency_cm-1": 614, "symmetry": "B2 (∥ b)", "relative_intensity": 13, "raman_active": true, "kinetic_energy": "O 67%, Al 33%", "motion": "stretches Al–O"}, {"frequency_cm-1": 617, "symmetry": "A1 (∥ c)", "relative_intensity": 10, "raman_active": true, "kinetic_energy": "O 67%, Al 33%"}, {"frequency_cm-1": 645, "symmetry": "A2", "relative_intensity": null, "raman_active": true, "kinetic_energy": "Al 58%, O 42%", "motion": "stretches Al–O"}, {"frequency_cm-1": 650, "symmetry": "B1 (∥ a)", "relative_intensity": 0, "raman_active": true, "kinetic_energy": "Al 70%, O 30%", "motion": "stretches Al–O"}, {"frequency_cm-1": 671, "symmetry": "B2 (∥ b)", "relative_intensity": 0, "raman_active": true, "kinetic_energy": "Al 67%, O 33%", "motion": "stretches Al–O"}, {"frequency_cm-1": 688, "symmetry": "A1 (∥ c)", "relative_intensity": 14, "raman_active": true, "kinetic_energy": "Al 55%, O 45%", "motion": "stretches Al–O"}, {"frequency_cm-1": 758, "symmetry": "B1 (∥ a)", "relative_intensity": 0, "raman_active": true, "kinetic_energy": "O 56%, Al 44%", "motion": "stretches Al–O"}, {"frequency_cm-1": 760, "symmetry": "B2 (∥ b)", "relative_intensity": 0, "raman_active": true, "kinetic_energy": "O 59%, Al 41%", "motion": "stretches Al–O"}, {"frequency_cm-1": 760, "symmetry": "A1 (∥ c)", "relative_intensity": 35, "raman_active": true, "kinetic_energy": "O 63%, Al 37%", "motion": "stretches Al–O"}, {"frequency_cm-1": 777, "symmetry": "A1 (∥ c)", "relative_intensity": 100, "raman_active": true, "kinetic_energy": "O 52%, Al 48%", "motion": "stretches Al–O"}, {"frequency_cm-1": 785, "symmetry": "B1 (∥ a)", "relative_intensity": 66, "raman_active": true, "kinetic_energy": "O 69%, Al 31%", "motion": "stretches Al–O"}, {"frequency_cm-1": 786, "symmetry": "B2 (∥ b)", "relative_intensity": 69, "raman_active": true, "kinetic_energy": "O 69%, Al 31%", "motion": "stretches Al–O"}, {"frequency_cm-1": 792, "symmetry": "A2", "relative_intensity": null, "raman_active": true, "kinetic_energy": "O 74%, Al 26%", "motion": "stretches Al–O"}, {"frequency_cm-1": 805, "symmetry": "B1 (∥ a)", "relative_intensity": 32, "raman_active": true, "kinetic_energy": "O 72%, Al 28%", "motion": "stretches Al–O"}, {"frequency_cm-1": 828, "symmetry": "B2 (∥ b)", "relative_intensity": 16, "raman_active": true, "kinetic_energy": "O 72%, Al 28%", "motion": "stretches Al–O"}, {"frequency_cm-1": 837, "symmetry": "A1 (∥ c)", "relative_intensity": 0, "raman_active": true, "kinetic_energy": "O 78%, Al 21%", "motion": "stretches Al–O"}, {"frequency_cm-1": 851, "symmetry": "A1 (∥ c)", "relative_intensity": 2, "raman_active": true, "kinetic_energy": "O 80%, Al 20%", "motion": "stretches Al–O"}, {"frequency_cm-1": 852, "symmetry": "A2", "relative_intensity": null, "raman_active": true, "kinetic_energy": "O 76%, Al 23%", "motion": "stretches Al–O"}, {"frequency_cm-1": 902, "symmetry": "B1 (∥ a)", "relative_intensity": 2, "raman_active": true, "kinetic_energy": "O 78%, Al 22%", "motion": "stretches Al–O"}, {"frequency_cm-1": 926, "symmetry": "B2 (∥ b)", "relative_intensity": 13, "raman_active": true, "kinetic_energy": "O 76%, Al 24%", "motion": "stretches Al–O"}]}, "structure": {"cell": {"a": 10.894, "b": 11.169, "c": 5.151}, "sites": [["Ca", "4d", 0.1588, 0, 0], ["La", "4e", 0, 0.3353, 0.0237], ["Al", "4c", 0.25, 0.25, 0.5251], ["Al", "4d", 0.3523, 0, 0.5559], ["Al", "4e", 0, 0.1396, 0.4767], ["O", "2a", 0, 0, 0.3288], ["O", "2b", 0, 0.5, 0.6917], ["O", "4d", 0.3586, 0, 0.2191], ["O", "4e", 0, 0.1406, 0.813], ["O", "8f", 0.1238, 0.2151, 0.3284], ["O", "8f", 0.2126, 0.3755, 0.7154]], "relaxed_in": "r²SCAN", "starting_structure": "a calculated one from the Alexandria database"}, "ground_state": {"method": "r²SCAN", "program": "dft", "energy_above_hull_meV_per_atom": 13, "magnetic_order": "none"}, "notes_on_the_results": {"notes": ["The Born charges, as means over directions and each element's atoms, are 2.44 for Ca, 3.89 for La, 2.52 for Al and −1.99 for O. A line's dipole needn't follow from the mean Born charges, since their principal values run from −2.66 to −1.51 for O."]}, "run_times": {"this_property": ["r²SCAN DFPT Γ-point phonons, permittivity and Born charges with their ground state (24 atoms, 32 k-points, further k-points of its own for the field's response): 1.9 min on 16 vCPUs (Intel Xeon)."]}}